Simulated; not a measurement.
{"formula": "Ba2Ag2Sn", "space_group": "C2/c", "property": "Bader charges", "method": {"name": "r²SCAN, with Bader's analysis of the density", "program": "our DFT code", "known_error": "In our tests on over 100 crystals, our DFT code's and VASP's mean charges of an element differed by 0.01 e in the median, and by about 0.3 e at most, in perchlorates, where our DFT code's match a calculation with all the electrons."}, "notes": ["A Bader charge is not an oxidation state: in a salt it's usually smaller, and in an alloy it also counts how the atoms share the space.", "Our own script averages the atoms' charges, and gives any maximum of the density on a bond between two like atoms of a non-metal or metalloid to those atoms.", "Electrons between the atoms, as in an electride, count as an atom's unless the density has a maximum there.", "The values leave out spin–orbit coupling."], "caution": "The crystal's structure or ground state is in some doubt; see the notes after the results.", "values": {"mean_charges_e": {"Ba": 1.19, "Ag": -0.65, "Sn": -1.07}, "mean_basin_volumes_Å3": {"Ba": 29.1, "Ag": 28.3, "Sn": 39.9}}, "structure": {"cell": {"a": 10.928, "b": 6.345, "c": 9.234, "beta": 104.91}, "sites": [["Ba", "8f", 0.1491, 0.147, 0.1503], ["Ag", "8f", 0.1369, 0.367, 0.4943], ["Sn", "4e", 0, 0.6594, 0.25]], "relaxed_in": "r²SCAN", "starting_structure": "a calculated one from the Alexandria database"}, "ground_state": {"method": "r²SCAN", "program": "our DFT code", "energy_above_hull_meV_per_atom": 25, "magnetic_order": "none"}, "notes_on_the_results": {"notes": ["The remaining notes are on the crystal's structure and ground state.", "The ground state's bands, in r²SCAN, touch or overlap only slightly, and that functional can close a real gap."]}, "run_times": {"this_property": ["Our DFT code, r²SCAN single point with Bader charges (10 atoms, 300 k-points): 15 s on 16 vCPUs (AMD EPYC)."]}}